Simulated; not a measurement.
{"formula": "YMg6Zn2", "space_group": "P4/mmm", "property": "orbital make-up of the electronic states", "method": {"name": "r²SCAN, with Löwdin's projections of the states", "program": "our DFT code", "known_error": "In our tests on 61 crystals, our DFT code and VASP agreed within 0.05 eV on a centre and 1 point on a share nine times in ten, but another choice of orbitals often changes a share by 10 to 60% of itself, and typically moves a centre by 0.1 eV, or by 0.3 for an early metal's d and 0.7 for a metal's p."}, "notes": ["Our DFT code projects the states on free atoms' orbitals, made orthogonal by Löwdin's method, and our own script averages over energy, so counts and shares are approximate.", "A shell's centre is the mean energy of the middle 80% of its filled states, over all its element's atoms, and its marks are the means around their 10% and 90% points. Its count includes its share of the bonds, so a formally empty shell has one too.", "In our tests against measurement (in arXiv:1505.05245 and arXiv:2007.11150), r²SCAN put the d states of Zn and Cd 1.6 to 3.2 eV too high.", "Energies are from the Fermi level, and states are counted down to −17 eV. A shell may have gaps between its marks, so its centre is a mean and needn't be a level. Weight in a distant band can pull a mark far out, and the centre too.", "Densities of states are of both spins, and are converged to about 5%, except beside narrow peaks and in dips. Those at the Fermi level are averaged over about 0.1 eV, so beside a steep edge they take in its tail.", "The d shell of Y is wide enough to take in part of the neighbours' states, so its weight in the filled states and at the Fermi level can be too high."], "caution": "Some of these results are doubtful; see the notes after them.", "structure": {"cell": {"a": 4.332, "c": 10.362}, "sites": [["Y", "1a", 0, 0, 0], ["Mg", "1b", 0, 0, 0.5], ["Mg", "1d", 0.5, 0.5, 0.5], ["Mg", "4i", 0, 0.5, 0.274], ["Zn", "2h", 0.5, 0.5, 0.1141]], "relaxed_in": "r²SCAN", "starting_structure": "a calculated one from the Alexandria database"}, "values": {"filled_shells": {"Y 4d": {"electrons_per_atom": 2.7, "centre_eV": -1.47, "lower_mark_eV": -4.7, "upper_mark_eV": -0.2}, "Zn 3d": {"electrons_per_atom": 10.0, "centre_eV": -7.4, "lower_mark_eV": -7.8, "upper_mark_eV": -7.1}}, "states_at_the_fermi_level_per_eV_per_atom": 0.52, "mean_states_per_eV_per_atom_in_ranges_from_the_fermi_level": {"−1.5 to 0 eV": 0.46, "−0.3 to 0 eV": 0.48, "0 to 0.3 eV": 0.48, "0 to 1.5 eV": 0.45}, "shares_at_the_fermi_level_percent": {"Y 4d": 36, "the rest": 64}, "states_at_the_fermi_level_per_eV_per_atom_of_its_element": {"Y 4d": 1.67, "Zn 3d": 0.009}}, "ground_state": {"method": "r²SCAN", "program": "our DFT code", "energy_above_hull_meV_per_atom": 36, "magnetic_order": "none"}, "notes_on_the_results": {"notes": ["Within 1.5 eV of the Fermi level the density of states, per eV and atom and averaged over about 0.1 eV, is highest (0.60) at the upper end of that range. Within 1.5 eV of the Fermi level it is lowest (0.38) at +0.80 eV.", "The rest of the states lies in shells that aren't named, such as most elements' outer s, or in no orbital, as between the atoms. At the Fermi level it is so large that the named shells are a poor description. Most metals' empty p shells aren't projected on, so their neighbours' counts and shares take in part of that weight."]}, "run_times": {"this_property": ["Our DFT code, r²SCAN single point with density of states (9 atoms, 256 k-points, 1,575-point k-mesh for the density of states): 14 s on 16 vCPUs (AMD EPYC)."]}}